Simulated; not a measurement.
{"formula": "SrCu4Sn12", "space_group": "Im-3", "property": "Mössbauer parameters", "of": {"nucleus": "119Sn"}, "method": {"name": "r²SCAN", "program": "dft", "known_error": "In our tests its isomer shifts missed 27 measured ones by 0.12 mm/s on average, and its splittings were typically a quarter off, and too large for tin(II)."}, "notes": ["The parameters are for atoms at rest. Velocities are for the γ ray of 23.87 keV. The splitting has the sign of eQVzz, for the excited level's tabulated quadrupole moment Q of −132 mb (Stone, IAEA, INDC(NDS)-0833, 2021).", "The isomer shift is against CaSnO₃ or SnO₂, from the density at the nucleus by a straight line that is fitted to the measured shifts of 27 sites. How well it ranks similar crystals hasn't been tested.", "Spin–orbit coupling is left out, which can move the gradients at and beside Sn. In our tests it moved some heavy elements' by next to nothing, and Bi's in Bi₂Se₃ by over half.", "The remaining notes are on the crystal's structure and ground state.", "r²SCAN puts grey tin, the reference for Sn, about 0.1 eV per atom too far below white tin, the metal (against the real difference in Mehl et al., arXiv:2010.07168). So a metal's formation energy can be about 0.1 eV too high for each Sn atom, as our fit to measured intermetallics also finds, with a wide scatter. That changes its energy above the hull only where elemental Sn is a competing phase."], "structure": {"cell": {"a": 9.37}, "sites": [["Sr", "2a", 0, 0, 0], ["Cu", "8c", 0.25, 0.25, 0.25], ["Sn", "24g", 0, 0.1638, 0.3442]], "relaxed_in": "r²SCAN", "starting_structure": "a calculated one from the Alexandria database"}, "values": {"sites": {"Sn": {"isomer_shift_mm_per_s": 2.32, "quadrupole_splitting_mm_per_s": -0.74, "Vzz_1e21_V_per_m2": 8.84, "asymmetry": 0.24, "Vzz_axis": "at 70° to its shortest bond (to Cu)"}}}, "ground_state": {"method": "r²SCAN", "program": "dft", "energy_above_hull_meV_per_atom": 86, "magnetic_order": "none"}, "notes_on_the_results": {"notes": ["By Löwdin's projections, Sn's valence shell holds 1.55 s and 2.61 p electrons, of which the p orbital along the axis of Vzz holds 0.79 electrons, and the two across it 0.91 each on average. These counts move charge from anions to cations, so they compare only between sites with like neighbours, and to about 0.03 electron. In our tests an imbalance of under 0.2 electron followed the gradient poorly. In a few test crystals an s electron was worth about +3.6 mm/s of shift, and a p electron −0.4."]}, "run_times": {"this_property": ["r²SCAN single point with electric field gradients (17 atoms, 8×8×8 k-mesh): 18 s on 16 vCPUs (Intel Xeon).", "r²SCAN single point with electric field gradients (17 atoms, 6×6×6 k-mesh): 35 s on 4 vCPUs (Intel Xeon).", "r²SCAN single point (17 atoms, 6×6×6 k-mesh): 47 s on 4 vCPUs (Intel Xeon).", "Together these used 10 vCPU-minutes."]}}